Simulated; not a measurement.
{"material": "amorphous Nb₁O₁.₈₂N₀.₄₅ on monolayer MoSe₂", "family": "amorphous insulators on monolayer channels", "design": {"channel": "MoSe2", "host": "Nb", "guest": null, "share": 0.1, "nitrogen": 0.2}, "what": "one periodic stack of amorphous Nb₁O₁.₈₂N₀.₄₅ and monolayer MoSe₂, with two interfaces", "formula": "Mo12Nb37H8N17O71Se24", "method": "A stack is periodic, with one perfect trigonal prismatic sheet of 12 formula units between the two faces of a film of the insulator. The film was melted and quenched alone by the learned potential PET-MAD, with every mass set to 25 u, and four hydrogens on each face, which extra anions balance (two H₂O in an oxide). Restraints kept it within 21 Å, the anions apart, and each hydrogen on an anion near its face. That potential, with D3's dispersion, laid the sheet on the film and set the stack's height. Then r²SCAN+rVV10 relaxed its atoms for up to about eight steps at Γ, and r²SCAN at one other k-point lined up the sheet and the film's middle by the potentials at their atoms. The insulator's edges are medians over 6 cells of the glass alone, which PET-MAD quenched and r²SCAN relaxed. They are from PBE0 with 1/ε∞ of exact exchange, in one snapshot of PET-MAD's zero-point and 300 K vibrations. The sheet is cut from the 2H crystal, as r²SCAN+rVV10 relaxes that. Its edges are the free sheet's in HSE06, each moved as spin–orbit coupling moves r²SCAN's. The code is our DFT code, but for the crystal, the spin–orbit shifts and the glass's ε∞, which are VASP's.", "check_against_measurements": {"summary": "This method failed its check, against 20 barriers for holes by photoemission on MoS₂ and WS₂ of one or more layers. A change of insulator was 1.31 eV off (root mean square), where 0.5 was allowed and predicting no change gives 1.28. The values were 1.0 eV off, and the worst, one each of TiO₂ and ZnO, 2.5 eV. Three changes of channel on silica were 0.95 eV off, against 0.57. Six conduction edges by internal photoemission were from 0.4 eV too low to 1.4 eV too high. These figures are from before hydrogen was tethered to the anions in the melt. The channel's gap, which the barrier for electrons subtracts, is unchecked, as are the density, the permittivity and the bonds.", "properties": {}}, "caveats": ["The barriers rest on the dipoles of the film's faces, which the potential and the assumed amount of hydrogen set, and the standard errors leave that out. The potential feels no long-range field, and nothing keeps a film unpolarised. So a stack's barriers are for the film's middle, between faces whose own can differ by 2 eV. An insulator that is grown on a sheet may meet it quite differently, and its screening of the sheet's gap isn't included.", "A stack has a gap if r²SCAN gives it over 0.3 eV at its one k-point. The others are averaged in, and the mean is unsound if they are the majority.", "By our own rule, a cell is partly crystallised if its cations' strongest Bragg peak is over half a perfect crystal's. Glassy ones have 0.15 to 0.4 of it, and some lie between.", "The hybrid's gaps of these glasses can miss those of real films by about 2 eV either way. Silica's is 9.9 eV against a measured 8.9 (Afanas'ev and Stesmans, 2000).", "The quick quench leaves defects in some films, such as molecules of water, or silicon with under four anions."], "this_stack": {"electron_barrier_ev": 0.107, "hole_barrier_ev": 1.836, "r2scan_gap_at_one_k_point_ev": 1.677}, "mean_of_all_stacks": {"electron_barrier_ev": -0.264, "hole_barrier_ev": 2.208, "percent_with_a_gap": 93.75}, "partly_crystallised": false, "strongest_bragg_peak_of_the_cations": 0.222, "closest_pair_across_without_hydrogen": {"atoms": "Se–O", "angstrom": 3.05}, "hydrogens_on_no_anion": 0, "oxygens_with_two_or_more_hydrogens": 1, "quench_ps": 14.1, "structure_from_learned_potential": {"lattice_angstrom": [[11.46, 0.0, 0.0], [-5.73, 9.924, 0.0], [0.0, 0.0, 25.94]], "sites_fractional": [["Mo", 0.1564, 0.6754, 0.0637], ["Se", 0.822, 0.3421, 0.0013], ["Se", 0.8224, 0.3402, 0.1282], ["Mo", 0.3225, 0.0072, 0.0643], ["Se", 0.9886, 0.6746, 0.0005], ["Se", 0.9907, 0.6751, 0.1281], ["Mo", 0.1566, 0.1746, 0.0644], ["Se", 0.8238, 0.8402, 0.0005], ["Se", 0.8227, 0.8423, 0.1276], ["Mo", 0.3227, 0.5075, 0.0642], ["Se", 0.9914, 0.1751, 0.0], ["Se", 0.989, 0.1742, 0.1277], ["Mo", 0.4888, 0.8402, 0.0637], ["Se", 0.1563, 0.5078, 0.0002], ["Se", 0.1546, 0.508, 0.1271], ["Mo", 0.4893, 0.3408, 0.0644], ["Se", 0.1562, 0.0078, 0.0006], ["Se", 0.1565, 0.0081, 0.1283], ["Mo", 0.6562, 0.6741, 0.0643], ["Se", 0.3233, 0.3411, 0.0005], ["Se", 0.3228, 0.3414, 0.1282], ["Mo", 0.8246, 0.0082, 0.0634], ["Se", 0.4893, 0.6733, 0.0002], ["Se", 0.4892, 0.6746, 0.128], ["Mo", 0.6555, 0.1745, 0.0638], ["Se", 0.323, 0.8416, 0.9999], ["Se", 0.3232, 0.8408, 0.1278], ["Mo", 0.8227, 0.5082, 0.0649], ["Se", 0.488, 0.1737, 0.0005], ["Se", 0.4896, 0.1741, 0.128], ["Mo", 0.9901, 0.8416, 0.0646], ["Se", 0.6564, 0.5076, 0.0008], ["Se", 0.6553, 0.5073, 0.1283], ["Mo", 0.9892, 0.3404, 0.0639], ["Se", 0.6565, 0.0074, 0.0003], ["Se", 0.6573, 0.0083, 0.1262], ["Nb", 0.8472, 0.3593, 0.6491], ["O", 0.5727, 0.9372, 0.573], ["N", 0.8285, 0.0722, 0.8719], ["Nb", 0.3504, 0.4112, 0.595], ["O", 0.5351, 0.9232, 0.6649], ["O", 0.3119, 0.0726, 0.4543], ["Nb", 0.5084, 0.0513, 0.8633], ["Nb", 0.7202, 0.8081, 0.7388], ["O", 0.4081, 0.4749, 0.3411], ["O", 0.4961, 0.6816, 0.4056], ["Nb", 0.1225, 0.4844, 0.7251], ["O", 0.9692, 0.4869, 0.6015], ["Nb", 0.5623, 0.4631, 0.8101], ["O", 0.1904, 0.4254, 0.5993], ["N", 0.1246, 0.385, 0.3594], ["O", 0.3752, 0.2661, 0.5683], ["Nb", 0.0553, 0.4066, 0.2978], ["O", 0.5833, 0.9191, 0.2379], ["N", 0.025, 0.2675, 0.4953], ["O", 0.9218, 0.779, 0.6007], ["N", 0.977, 0.6876, 0.3143], ["O", 0.1071, 0.792, 0.4299], ["O", 0.5103, 0.8943, 0.8837], ["O", 0.1418, 0.097, 0.3382], ["N", 0.3684, 0.6992, 0.5903], ["O", 0.8806, 0.8092, 0.7227], ["O", 0.8922, 0.6442, 0.8083], ["O", 0.627, 0.609, 0.77], ["Nb", 0.615, 0.0178, 0.7376], ["O", 0.1721, 0.0125, 0.548], ["O", 0.2964, 0.7211, 0.3933], ["O", 0.0557, 0.557, 0.7735], ["O", 0.2722, 0.4791, 0.4344], ["O", 0.6565, 0.2076, 0.8965], ["N", 0.8804, 0.3767, 0.306], ["O", 0.2754, 0.1136, 0.7369], ["Nb", 0.5831, 0.8476, 0.3037], ["O", 0.4155, 0.9461, 0.7453], ["O", 0.677, 0.3906, 0.8038], ["O", 0.0807, 0.9453, 0.8411], ["O", 0.7819, 0.2373, 0.4124], ["O", 0.9584, 0.7862, 0.5086], ["O", 0.6782, 0.2616, 0.6087], ["O", 0.3109, 0.32, 0.666], ["O", 0.939, 0.9217, 0.2801], ["O", 0.123, 0.8441, 0.7531], ["O", 0.4536, 0.7339, 0.4953], ["N", 0.429, 0.2317, 0.3557], ["Nb", 0.1018, 0.854, 0.5836], ["Nb", 0.7148, 0.3209, 0.4645], ["N", 0.5639, 0.9495, 0.3604], ["O", 0.39, 0.3381, 0.7882], ["Nb", 0.2562, 0.2742, 0.7324], ["O", 0.2472, 0.926, 0.3509], ["O", 0.2294, 0.493, 0.2423], ["O", 0.0092, 0.0612, 0.6365], ["O", 0.2071, 0.2046, 0.4284], ["O", 0.5474, 0.258, 0.4934], ["Nb", 0.3655, 0.1317, 0.5237], ["Nb", 0.3094, 0.56, 0.3635], ["O", 0.4929, 0.5634, 0.6169], ["Nb", 0.8366, 0.4854, 0.3477], ["N", 0.7738, 0.9911, 0.7136], ["Nb", 0.2746, 0.0957, 0.3841], ["Nb", 0.8063, 0.2275, 0.8557], ["Nb", 0.549, 0.0805, 0.6221], ["O", 0.5095, 0.4589, 0.4323], ["O", 0.8106, 0.6806, 0.2238], ["O", 0.2463, 0.4388, 0.7503], ["Nb", 0.8252, 0.7252, 0.2875], ["O", 0.5926, 0.8419, 0.7843], ["O", 0.7877, 0.0181, 0.3164], ["Nb", 0.5014, 0.851, 0.4281], ["O", 0.7513, 0.203, 0.5111], ["O", 0.6554, 0.7621, 0.8945], ["O", 0.0303, 0.2311, 0.2682], ["O", 0.8168, 0.8593, 0.8088], ["Nb", 0.937, 0.1296, 0.6758], ["O", 0.6782, 0.7529, 0.3078], ["Nb", 0.5389, 0.418, 0.3653], ["Nb", 0.756, 0.0745, 0.3889], ["O", 0.865, 0.3178, 0.7919], ["Nb", 0.173, 0.5834, 0.6067], ["Nb", 0.9246, 0.667, 0.4523], ["O", 0.0686, 0.1711, 0.7337], ["N", 0.6896, 0.3917, 0.3968], ["N", 0.6711, 0.6715, 0.5065], ["O", 0.9805, 0.5589, 0.3989], ["O", 0.183, 0.7457, 0.559], ["O", 0.1815, 0.8891, 0.6486], ["O", 0.3805, 0.4709, 0.5239], ["O", 0.3538, 0.0431, 0.8501], ["Nb", 0.4987, 0.5902, 0.4752], ["Nb", 0.2777, 0.9641, 0.7139], ["O", 0.9553, 0.3598, 0.8927], ["Nb", 0.4, 0.8441, 0.54], ["O", 0.4082, 0.9131, 0.4702], ["N", 0.8279, 0.4672, 0.7008], ["O", 0.7077, 0.815, 0.6026], ["Nb", 0.8738, 0.1539, 0.5342], ["Nb", 0.8578, 0.4764, 0.7709], ["O", 0.4153, 0.6937, 0.3036], ["O", 0.8343, 0.4925, 0.4897], ["O", 0.5637, 0.7203, 0.6944], ["Nb", 0.1502, 0.7413, 0.3668], ["O", 0.6962, 0.522, 0.3147], ["O", 0.5557, 0.5104, 0.8783], ["Nb", 0.6696, 0.8893, 0.8536], ["N", 0.4135, 0.024, 0.564], ["O", 0.6872, 0.1702, 0.6976], ["O", 0.8261, 0.6832, 0.4039], ["O", 0.8678, 0.1825, 0.6081], ["O", 0.8605, 0.9811, 0.5249], ["Nb", 0.9826, 0.0847, 0.3125], ["O", 0.4276, 0.0909, 0.6631], ["N", 0.6401, 0.0881, 0.8092], ["N", 0.6878, 0.9651, 0.4463], ["N", 0.1993, 0.6245, 0.6749], ["Nb", 0.1172, 0.2952, 0.4309], ["Nb", 0.8108, 0.8051, 0.5456], ["O", 0.1633, 0.5998, 0.3156], ["Nb", 0.5392, 0.7693, 0.6282], ["Nb", 0.9681, 0.8232, 0.7903], ["O", 0.9569, 0.1334, 0.3865], ["N", 0.9845, 0.3331, 0.6878], ["H", 0.6527, 0.006, 0.2261], ["H", 0.261, 0.4394, 0.2249], ["H", 0.0094, 0.6714, 0.2794], ["H", 0.3077, 0.5769, 0.2555], ["H", 0.1793, 0.9862, 0.8455], ["H", 0.9107, 0.0822, 0.8909], ["H", 0.5944, 0.6067, 0.8898], ["H", 0.0309, 0.4276, 0.9117]]}, "structure_after_r2scan": {"lattice_angstrom": [[11.46, 0.0, 0.0], [-5.73, 9.924, 0.0], [0.0, 0.0, 25.94]], "sites_fractional": [["Mo", 0.147, 0.7137, 0.063], ["Se", 0.8116, 0.3801, 0.0004], ["Se", 0.8134, 0.3796, 0.1285], ["Mo", 0.3138, 0.0463, 0.0641], ["Se", 0.979, 0.7133, 0.9998], ["Se", 0.9824, 0.7132, 0.128], ["Mo", 0.1467, 0.2127, 0.0645], ["Se", 0.8141, 0.8794, 0.0006], ["Se", 0.8136, 0.8793, 0.129], ["Mo", 0.3133, 0.5462, 0.0639], ["Se", 0.9802, 0.2116, 0.0001], ["Se", 0.9801, 0.2133, 0.1283], ["Mo", 0.4795, 0.8784, 0.0642], ["Se", 0.1461, 0.5454, 0.9995], ["Se", 0.1452, 0.5468, 0.127], ["Mo", 0.4801, 0.3795, 0.064], ["Se", 0.1465, 0.046, 0.0003], ["Se", 0.1473, 0.0462, 0.1285], ["Mo", 0.6466, 0.7129, 0.0646], ["Se", 0.3133, 0.3791, 0.0], ["Se", 0.3136, 0.38, 0.1282], ["Mo", 0.8144, 0.0458, 0.0645], ["Se", 0.4804, 0.7125, 1.0], ["Se", 0.479, 0.712, 0.1285], ["Mo", 0.6464, 0.2135, 0.0641], ["Se", 0.3151, 0.8809, 0.9994], ["Se", 0.3128, 0.8788, 0.1279], ["Mo", 0.8137, 0.5468, 0.0646], ["Se", 0.4799, 0.213, 0.9998], ["Se", 0.4799, 0.2129, 0.1282], ["Mo", 0.9803, 0.8795, 0.0646], ["Se", 0.6474, 0.5471, 0.0005], ["Se", 0.6459, 0.5454, 0.1283], ["Mo", 0.9786, 0.3786, 0.0637], ["Se", 0.6472, 0.0455, 0.0007], ["Se", 0.6472, 0.0471, 0.1275], ["Nb", 0.8484, 0.3512, 0.6495], ["O", 0.5755, 0.9233, 0.5735], ["N", 0.8245, 0.0655, 0.8712], ["Nb", 0.3514, 0.3982, 0.5948], ["O", 0.5324, 0.9101, 0.665], ["O", 0.3216, 0.0625, 0.4546], ["Nb", 0.5017, 0.0332, 0.8581], ["Nb", 0.7205, 0.7927, 0.7376], ["O", 0.4197, 0.4754, 0.3415], ["O", 0.5049, 0.6741, 0.409], ["Nb", 0.1092, 0.4636, 0.7266], ["O", 0.9716, 0.4828, 0.6024], ["Nb", 0.5571, 0.448, 0.8113], ["O", 0.19, 0.4111, 0.596], ["N", 0.1355, 0.3672, 0.3581], ["O", 0.3755, 0.2505, 0.5732], ["Nb", 0.0661, 0.3974, 0.2976], ["O", 0.593, 0.9134, 0.2403], ["N", 0.9988, 0.233, 0.4897], ["O", 0.9269, 0.7618, 0.6033], ["N", 0.9893, 0.6815, 0.315], ["O", 0.1133, 0.789, 0.4293], ["O", 0.5108, 0.8787, 0.8789], ["O", 0.1482, 0.0883, 0.3408], ["N", 0.3669, 0.688, 0.592], ["O", 0.8789, 0.7907, 0.7219], ["O", 0.8984, 0.6423, 0.8105], ["O", 0.6265, 0.5981, 0.7731], ["Nb", 0.618, 0.0026, 0.7352], ["O", 0.174, 0.0002, 0.5472], ["O", 0.3071, 0.7148, 0.3958], ["O", 0.0582, 0.5518, 0.7752], ["O", 0.2723, 0.472, 0.4357], ["O", 0.6414, 0.1855, 0.8947], ["N", 0.8925, 0.3704, 0.3081], ["O", 0.2768, 0.102, 0.7321], ["Nb", 0.5976, 0.8452, 0.3056], ["O", 0.4177, 0.9356, 0.7453], ["O", 0.6814, 0.3853, 0.8064], ["O", 0.0837, 0.9501, 0.8376], ["O", 0.7787, 0.2283, 0.4123], ["O", 0.9658, 0.7715, 0.5112], ["O", 0.6823, 0.2553, 0.6089], ["O", 0.3051, 0.3155, 0.6668], ["O", 0.9463, 0.9161, 0.2821], ["O", 0.126, 0.8357, 0.7526], ["O", 0.4644, 0.7242, 0.4991], ["N", 0.4339, 0.2257, 0.3562], ["Nb", 0.105, 0.8404, 0.5823], ["Nb", 0.7109, 0.3135, 0.4666], ["N", 0.5784, 0.9409, 0.3662], ["O", 0.389, 0.3239, 0.7861], ["Nb", 0.2467, 0.2569, 0.7316], ["O", 0.2607, 0.9189, 0.3514], ["O", 0.2381, 0.4891, 0.2419], ["O", 0.0106, 0.0409, 0.6331], ["O", 0.2151, 0.1974, 0.4313], ["O", 0.5455, 0.2636, 0.4947], ["Nb", 0.3676, 0.1225, 0.5248], ["Nb", 0.3179, 0.5529, 0.3646], ["O", 0.4951, 0.5513, 0.6154], ["Nb", 0.8487, 0.4793, 0.3491], ["N", 0.7723, 0.9705, 0.7082], ["Nb", 0.2819, 0.0865, 0.385], ["Nb", 0.7964, 0.2174, 0.8541], ["Nb", 0.5579, 0.0709, 0.6212], ["O", 0.5164, 0.4529, 0.4312], ["O", 0.8181, 0.6779, 0.225], ["O", 0.226, 0.4128, 0.7539], ["Nb", 0.8348, 0.718, 0.2889], ["O", 0.5987, 0.8394, 0.7815], ["O", 0.7981, 0.0157, 0.3197], ["Nb", 0.5148, 0.8437, 0.4322], ["O", 0.7345, 0.1912, 0.5105], ["O", 0.6638, 0.7528, 0.8925], ["O", 0.0367, 0.2227, 0.2672], ["O", 0.8204, 0.855, 0.8061], ["Nb", 0.9296, 0.1086, 0.6674], ["O", 0.6896, 0.7488, 0.3111], ["Nb", 0.5496, 0.4125, 0.3646], ["Nb", 0.7693, 0.0703, 0.394], ["O", 0.8706, 0.3144, 0.7916], ["Nb", 0.1713, 0.565, 0.609], ["Nb", 0.9313, 0.6592, 0.4527], ["O", 0.0617, 0.1495, 0.7282], ["N", 0.6967, 0.3871, 0.3962], ["N", 0.6735, 0.6517, 0.5085], ["O", 0.9908, 0.5533, 0.401], ["O", 0.1865, 0.7335, 0.5585], ["O", 0.1898, 0.8743, 0.6471], ["O", 0.3783, 0.4483, 0.5226], ["O", 0.3484, 0.0291, 0.8466], ["Nb", 0.502, 0.5751, 0.4769], ["Nb", 0.2808, 0.9513, 0.7124], ["O", 0.9331, 0.3539, 0.8943], ["Nb", 0.4003, 0.8302, 0.5409], ["O", 0.4109, 0.8978, 0.4708], ["N", 0.8384, 0.4611, 0.7023], ["O", 0.7082, 0.7985, 0.6046], ["Nb", 0.8452, 0.1141, 0.5253], ["Nb", 0.8629, 0.4745, 0.7733], ["O", 0.4274, 0.6947, 0.3072], ["O", 0.8389, 0.4844, 0.4895], ["O", 0.5581, 0.7031, 0.6952], ["Nb", 0.1627, 0.7359, 0.3683], ["O", 0.7077, 0.5165, 0.3151], ["O", 0.5414, 0.4926, 0.879], ["Nb", 0.6736, 0.8791, 0.8525], ["N", 0.422, 0.0165, 0.5618], ["O", 0.6985, 0.1568, 0.694], ["O", 0.8346, 0.678, 0.4042], ["O", 0.8532, 0.1459, 0.6005], ["O", 0.866, 0.9545, 0.5253], ["Nb", 0.9916, 0.0795, 0.3131], ["O", 0.4363, 0.0789, 0.6623], ["N", 0.6399, 0.0848, 0.8048], ["N", 0.7012, 0.9694, 0.4557], ["N", 0.2033, 0.6032, 0.6778], ["Nb", 0.1232, 0.2854, 0.431], ["Nb", 0.8126, 0.7836, 0.5491], ["O", 0.1754, 0.5892, 0.3187], ["Nb", 0.5388, 0.7554, 0.6291], ["Nb", 0.9722, 0.8187, 0.7892], ["O", 0.9647, 0.1236, 0.3882], ["N", 0.9834, 0.3151, 0.682], ["H", 0.6484, 0.9972, 0.2224], ["H", 0.2689, 0.4404, 0.2204], ["H", 0.0222, 0.6653, 0.2803], ["H", 0.3158, 0.5744, 0.2536], ["H", 0.1815, 0.9832, 0.8421], ["H", 0.9057, 0.0806, 0.8926], ["H", 0.5867, 0.5893, 0.8898], ["H", 0.008, 0.4333, 0.9089]]}, "definitions": "The barrier for holes is the channel's valence edge less the insulator's, and that for electrons is the insulator's conduction edge less the channel's. By our own rule, the glass's valence edge passes over one filled level for every 20 anions, which in oxides usually puts it 0.2 to 0.7 eV under the highest, and with nitrogen can put it further. Its conduction edge passes over up to as many empty levels that are spread over fewer than ten atoms.", "run_times": ["r²SCAN and HSE06 on the channel in our DFT code, 2 runs (3 to 12 atoms): 10 to 58 s each on 16 vCPUs (AMD EPYC).", "melt, quench and vibrations of the glass with PET-MAD, 6 runs (101 atoms): 862 to 1,415 s each on 4 vCPUs (AMD EPYC, Intel Xeon).", "r²SCAN relaxation of the glass in our DFT code, 6 runs (101 atoms): 266 to 658 s each on 16 vCPUs (AMD EPYC).", "levels of the glass in our DFT code, once with HSE06 and twice with dielectric-dependent PBE0, 6 runs (101 atoms): 251 to 495 s each on 16 vCPUs (AMD EPYC, Intel Xeon).", "melt and quench of the film with PET-MAD, 16 runs (133 atoms): 826 to 2,323 s each on 4 vCPUs (AMD EPYC, Intel Xeon).", "relaxation of the sheet on the film with PET-MAD and D3, 16 runs (169 atoms): 277 to 820 s each on 4 vCPUs (AMD EPYC, Intel Xeon).", "r²SCAN+rVV10 relaxation of the stack in our DFT code, 16 runs (169 atoms): 82 to 220 s each on 16 vCPUs (AMD EPYC)."]}